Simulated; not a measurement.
{"formula": "BaMnMoO6", "space_group": "P312", "property": "magnetocrystalline anisotropy and orbital moments", "method": {"name": "r²SCAN with spin–orbit coupling, in the projected form, by second variation", "program": "dft", "known_error": "On insulators with first-row d³ or high-spin d⁵ ions in our tests, it missed the measured anisotropy by up to 0.35 meV per magnetic atom. On eight of those in the DFT code, second variation missed by up to 0.13 meV, which was half of that crystal's measured value, and gave the wrong sign for one with a tiny anisotropy. r²SCAN has no unique form for spins that can tilt. On 60 random magnets with small cells, in the DFT code but with older PAW data and coarser k-meshes, the spin–orbit part in its multicollinear form, which we trust less, differed from the projected form's by a median of 21%, and had the other sign for 6. In the projected form, second variation came within 10% of self-consistent runs for 56 of the 58 of those that had both."}, "notes": ["These values belong to the calculated collinear order, which may well not be the real one, and another order would have others.", "The anisotropy is for 0 K, and includes the dipolar energy. We haven't tested the orbital moments against measurements.", "The remaining notes are on the crystal's structure and ground state.", "In our tests on oxides, the gap in r²SCAN with a U missed measured ones by 0.5 eV on average, and was about as often too wide as too narrow.", "r²SCAN+U can choose the wrong magnetic order, or give one to a crystal that really has none."], "caution": "Some of these results are doubtful; see the notes after them.", "values": {"anisotropy_constant_MJ_per_m3": -0.012, "anisotropy_energy_meV_per_magnetic_atom": -0.0097, "easy_plane_at_right_angles_to": "c", "direction_is_clear_of_the_known_error": false, "spin_magnetisation_T": 0.27, "orbital_moments_μB": {"spins along c": {"Mn": -0.014, "Mo": -0.003}, "spins along [1 −1 0]": {"Mn": -0.016, "Mo": -0.001}}}, "structure": {"cell": {"a": 5.116, "c": 5.709}, "sites": [["Ba", "1a", 0, 0, 0], ["Mn", "1d", "1/3", "2/3", 0.5], ["Mo", "1f", "2/3", "1/3", 0.5], ["O", "6l", 0.002, 0.3957, 0.311]], "relaxed_in": "r²SCAN+U (U = 1.7 eV on Mn and 2.7 eV on Mo)", "starting_structure": "a calculated one from the Alexandria database"}, "ground_state": {"method": "r²SCAN+U", "program": "dft", "energy_above_hull_meV_per_atom": 80, "magnetic_order": "ferromagnetic", "kind_of_order_is_decided_in_this_method": false}, "notes_on_the_results": {"notes": ["Spin–orbit coupling is added to the collinear state by second variation. In r²SCAN the spin moments within atomic spheres are Mn 2.51, Mo 0.05 μB. This calculation leaves out the U, so its moments and gap differ from the ground state's. Without spin–orbit coupling, and on a rough k-mesh, the gap is about 2.1 eV.", "The spins come out lying in the plane at right angles to c. Along c they cost 0.0097 meV per magnetic atom more, so K = −0.0120 MJ/m³, to within about 0.0057 from the k-points and their smearing. K is less than semilocal functionals usually miss by in an insulator, so which direction is easier isn't settled.", "In meV per magnetic atom, the energy along [1 −1 0] less that along c is made of −0.0015 from spin–orbit coupling in second variation and −0.0081 from the dipolar fields between the atoms (without a sample's shape). Half the change in each element's spin–orbit energy is Ba −0.0019, Mn −0.0369, Mo +0.0328, O +0.0047. That splits what two elements cause together equally between them, and would add up to the first part if second order were exact.", "Orbital moments are means over a site's atoms, projected on orthogonalised (Löwdin) atomic orbitals, in second variation, and positive where parallel to the atom's spin.", "The anisotropy field 2|K|/M would be 0.111 T, but no field, magnetic hardness or energy product is given as a value, since K's sign isn't settled.", "The elements' parts nearly cancel, so second variation may be far off a self-consistent result.", "The dipolar part is summed over the spin density of the run without spin–orbit coupling. It leaves out each atom's field on itself, taking an atom to be all the points that lie nearest to it.", "In its projected form, r²SCAN sees the spin density only along the direction that is being tested, so a tilt of the spins away from that direction has no exchange field.", "The finest k-mesh has 648 points, with a smearing of 0.05 eV. The directions are compared by their free energies at that smearing. The PAW data and the cutoff, of 594 eV, are the defaults of the DFT code.", "The remaining notes are on the crystal's structure and ground state.", "The magnetic order is undecided, since the lowest states are too close to rank with confidence.", "The gap depends on the order: in r²SCAN+U and on the same k-points, another state, with opposed spins and no net moment, has a gap that is 0.08 eV wider."]}, "run_times": {"this_property": ["r²SCAN single point (9 atoms, 81 k-points, spin-polarised): 24 s on 4 vCPUs (Intel Xeon).", "NumPy and SciPy, dipolar sum over the spin density: 8 s on 4 vCPUs (Intel Xeon).", "r²SCAN single point with force-theorem magnetic anisotropy, continued from the converged state (9 atoms, 81 k-points, 648-point k-mesh for the non-self-consistent bands, spin-polarised): 2.6 min on 4 vCPUs (Intel Xeon).", "Together these used 12 vCPU-minutes."]}}